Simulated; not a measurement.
{"formula": "Cd5V3O(PO4)6", "space_group": "C2/c", "property": "magnetic ground state among collinear orders", "method": {"name": "r²SCAN+U (U = 1 eV on V)", "program": "dft", "known_error": "On oxides and halides with a U in our tests, it told rightly whether a magnet has a net moment or is an antiferromagnet in 158 of 184, missed measured ordered moments by 0.3 μB on average, and gave an order to 10 of 11 that really have none. Its competing phases and elements may have used any of our builds. Put on one zero, their energies agreed within 0.13 meV per atom in nine of ten, but about one magnetic run in fifty ended in another state."}, "notes": ["The moments are spins alone, and a site's is that within a sphere whose radius is about 0.4 of its atom's shortest bond.", "A label such as V1 counts that element's sites, in the structure's order.", "In our tests on oxides, the gap in r²SCAN with a U missed measured ones by 0.5 eV on average, and was about as often too wide as too narrow."], "caution": "Some of these results are doubtful; see the notes after them.", "values": {"magnetic_order": "ferrimagnetic", "kind_of_order_is_decided_in_this_method": false, "net_moment_μB_per_formula_unit": 3.0, "magnetisation_T": 0.074, "site_moments_μB": {"V1": -0.71, "V2": 1.5, "O1": 0.11}, "list_of_orders": [{"order": "spins opposed in all of the V1–V1 pairs at 4.73 Å, all of the V2–V2 pairs at 4.96 Å, all of the V1–V2 pairs at 5.71 Å and half at 6.15 Å", "energy_meV_per_magnetic_atom": -0.5}, {"order": "spins opposed in all of the V1–V1 pairs at 4.73 Å, all of the V2–V2 pairs at 4.96 Å, half of the V1–V2 pairs at 5.71 Å and none at 6.15 Å", "energy_meV_per_magnetic_atom": -0.3}, {"order": "the ground state's order (spins opposed in none of the V1–V1 pairs at 4.73 Å, none of the V2–V2 pairs at 4.96 Å, all of the V1–V2 pairs at 5.71 Å and all at 6.15 Å)", "energy_meV_per_magnetic_atom": -0.3}, {"order": "parallel spins", "energy_meV_per_magnetic_atom": 0}]}, "structure": {"cell": {"a": 16.913, "b": 4.726, "c": 24.192, "beta": 103.05}, "sites": [["Cd", "4a", 0, 0, 0], ["Cd", "8f", 0.0599, 0.4776, 0.3821], ["Cd", "8f", 0.1671, 0.4789, 0.2096], ["V", "4e", 0, 0.9414, 0.25], ["V", "8f", 0.231, 0.0077, 0.587], ["P", "8f", 0.0717, 0.0437, 0.6406], ["P", "8f", 0.1496, 0.4726, 0.0027], ["P", "8f", 0.1763, 0.0095, 0.3252], ["O", "4e", 0, 0.2799, 0.25], ["O", "8f", 0.0031, 0.1413, 0.592], ["O", "8f", 0.0628, 0.1952, 0.697], ["O", "8f", 0.0651, 0.2765, 0.1477], ["O", "8f", 0.0693, 0.375, 0.477], ["O", "8f", 0.095, 0.1561, 0.8118], ["O", "8f", 0.1338, 0.2054, 0.0358], ["O", "8f", 0.1561, 0.1401, 0.6356], ["O", "8f", 0.168, 0.2679, 0.3621], ["O", "8f", 0.1835, 0.3762, 0.951], ["O", "8f", 0.1996, 0.1105, 0.2697], ["O", "8f", 0.2107, 0.3402, 0.5422], ["O", "8f", 0.2449, 0.1885, 0.8537]], "relaxed_in": "r²SCAN+U (U = 1 eV on V)", "starting_structure": "a measured one from the Crystallography Open Database"}, "ground_state": {"method": "r²SCAN+U", "program": "dft", "energy_above_hull_meV_per_atom": 0}, "notes_on_the_results": {"notes": ["By their coarse meshes of k-points, the list's energies can be several meV off.", "The lowest orders that were compared lie within 1 meV per magnetic atom of each other, so in this method the crystal would order only below about 10 K, if at all, unless other pairs of spins couple more strongly.", "The magnetic order is undecided, since the lowest states are too close to rank with confidence. One of them has opposed spins and no net moment, and the values are for another. Spins are parallel out to 5.03 Å, and opposed in all of the V1–V2 pairs at 5.71 Å and in all at 5.91 Å.", "No state is clearly lower than this one, of those found from 17 collinear starts. The list's distances and energies, per V, are from rougher runs with fewer k-points, on the structure relaxed from parallel spins. With the full k-points, and relaxed only where that promised a gain, this state lies 0.3 meV per V below parallel spins. Relaxing this order promised next to no gain, so its structure is the one to which the parallel start relaxed. The gap depends on the order: in r²SCAN+U and on the same k-points, another state, with opposed spins and no net moment, has a gap that is 0.11 eV wider. The list leaves out further states, from −0.2 up.", "The electrons with a U may settle in several states, and this is the lowest that a search found in this cell."]}}